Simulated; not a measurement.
{"formula": "BiSe2Br4", "space_group": "P-1", "property": "relaxed structure and formation energy", "method": {"name": "r²SCAN+rVV10", "program": "dft", "known_error": "On crystals of molecules or chains in our tests, it missed measured formation enthalpies by 0.07 eV per atom and volumes by 3% on average. Its competing phases and elements may have used any of our builds. Put on one zero, their energies agreed within 0.13 meV per atom in nine of ten, but about one magnetic run in fifty ended in another state."}, "notes": ["A learned potential took the relaxation's first steps, and DFT finished it. No distortion of lower symmetry was looked for, except any that an order of spins or orbitals brings, so the crystal may be unstable against one.", "The values with spin–orbit coupling rest on a further run, with no atom moved. All the others leave it out. In our tests on four compounds of Pb, formation energies lay 0.12 eV per atom below measured enthalpies on average without the coupling, and 0.03 below with it.", "The hull is built from a list of measured and predicted phases of these elements, in the same method. Most of those were relaxed by a learned potential and then loosely by DFT, which in a few left the potential's cell as it was.", "Without spin–orbit coupling, which lowers free atoms of Tl, Pb, Bi and Po, the cohesive energy is too high.", "A label such as Se1 counts that element's sites, in the structure's order.", "The formation energy is relative to rhombohedral Bi, trigonal Se and solid Br₂."], "caution": "Some of these results are doubtful; see the notes after them.", "structure": {"cell": {"a": 7.249, "b": 7.4, "c": 9.073, "alpha": 98.08, "beta": 100.26, "gamma": 97.34}, "sites": [["Bi", "2i", 0.2163, 0.4189, 0.3832], ["Se", "2i", 0.2959, 0.8611, 0.9639], ["Se", "2i", 0.4115, 0.121, 0.8736], ["Br", "2i", -0.034, 0.9443, 0.7399], ["Br", "2i", 0.1227, 0.4231, 0.6874], ["Br", "2i", 0.2963, 0.4945, 0.1077], ["Br", "2i", 0.463, 0.7643, 0.5272]], "relaxed_in": "r²SCAN+rVV10", "before_relaxation": {"source": "a guess, made by putting other elements into another crystal's structure, and relaxing or resizing it with learned potentials", "space_group": "P-1", "cell": {"a": 7.353, "b": 7.802, "c": 9.19, "alpha": 90.9, "beta": 98.89, "gamma": 103.94}, "sites": [["Bi", "2i", 0.2104, 0.4255, 0.3945], ["Se", "2i", 0.3081, 0.8429, 0.9346], ["Se", "2i", 0.4342, 0.131, 0.8728], ["Br", "2i", 0.0198, 0.9132, 0.6995], ["Br", "2i", 0.0949, 0.4088, 0.6907], ["Br", "2i", 0.3098, 0.483, 0.1138], ["Br", "2i", 0.4926, 0.7542, 0.5107]]}}, "values": {"formation_energy_eV_per_atom": -0.486, "energy_above_hull_meV_per_atom": 7, "cohesive_energy_eV_per_atom": 2.47, "band_gap_eV": 0.83, "gap_is_direct": false, "least_direct_gap_eV": 0.9, "density_g_per_cm3": 4.87, "volume_Å3_per_atom": 33.45, "magnetic_order": "none", "formation_energy_with_spin_orbit_eV_per_atom": -0.433, "band_gap_with_spin_orbit_eV": 0.76, "least_direct_gap_with_spin_orbit_eV": 0.83, "dimensions_of_bonding": 1, "is_polar": false, "nearest_neighbours_Å": {"Se–Se": 2.31, "Bi–Br": 2.78}, "neighbours": {"Bi": "6 Br at 2.78 to 2.95 Å [BiBr₆ octahedron, angles 83 to 98°]", "Se1": "2 Se at 2.31 and 2.33 Å (90° apart) and 1 Br at 3.04 Å", "Se2": "2 Se at 2.31 and 2.33 Å (90° apart)", "Br1": "1 Bi at 2.82 Å and 1 Se at 3.04 Å (Bi–Br–Se 100°)", "Br2 and Br4": "2 Bi at 2.86 to 2.95 Å (93 to 95° apart)", "Br3": "1 Bi at 2.78 Å"}, "lowest_mixture_of_other_formulas": [{"formula": "BiBr3", "space_group": "C2/m", "share_of_atoms": 0.571, "formation_energy_eV_per_atom": -0.814, "structure_is_from": "the Materials Project"}, {"formula": "Se", "share_of_atoms": 0.25}, {"formula": "SeBr4", "space_group": "C2/c", "share_of_atoms": 0.179, "formation_energy_eV_per_atom": -0.154, "structure_is_by_analogy": true}], "energy_above_that_mixture_meV_per_atom": 7}, "notes_on_the_results": {"notes": ["The crystal's relaxation moved far from the starting structure.", "Through its 6 Br, Bi shares edges with 2 Bi. That count leaves out Se.", "The strongest bonds, judged by their lengths, form chains and separate Se₄ groups, and the shortest contact between those is Se–Br at 3.04 Å.", "No moments survive from a start with parallel spins.", "The band gap is indirect, from the zone-boundary point k = (0, 0.5, −0.5) to the zone-boundary point k = (0, 0, 0.5). The least direct gap lies at the zone-boundary point k = (0, 0.5, −0.5). Here k is in the reciprocal axes of the conventional cell.", "Spin–orbit coupling changes the gap by at most a third, and on average narrows the direct gaps by under a third of the least one, so the bands are taken not to be inverted by it.", "Spin–orbit coupling narrows the gap in r²SCAN+rVV10 little, if at all. In our tests on such compounds of Pb, Bi or Po, that gap was typically 20 to 30% narrower than HSE06's, which may itself be too wide."]}, "run_times": {"relaxation_and_ground_state": ["The learned potential PET-MAD, first guess at the structure, which DFT may not use (14 atoms): 11 s on 4 vCPUs (AMD EPYC).", "r²SCAN+rVV10 single point (14 atoms, 3×3×3 k-mesh, spin-polarised): 14 s on 16 vCPUs (Intel Xeon).", "r²SCAN+rVV10 single point (14 atoms, 30 k-points): 34 s on 4 vCPUs (Intel Xeon).", "r²SCAN+rVV10 relaxation, 3 runs (14 atoms): from 6 s (48 k-points, 2 steps) to 52 s (48 k-points, 13 steps) on 16 vCPUs, summing to 87 s.", "r²SCAN+rVV10 single point with band energies, 2 runs (14 atoms, 60 k-points): 11 s (bands at 44 k-points) and 44 s (bands at 186 k-points) on 16 vCPUs.", "r²SCAN+rVV10+SOC single point with band energies, 2 runs (14 atoms, 30 k-points): 29 s (bands at 12 k-points) and 64 s (with a search for the band edges over many further k-points) on 16 vCPUs (Intel Xeon).", "Together these used 69 vCPU-minutes."]}}